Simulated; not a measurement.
{"formula": "YZrZn", "space_group": "Cmcm", "property": "relaxed structure and formation energy", "method": {"name": "r²SCAN", "program": "dft", "known_error": "On alloys and other crystals with few anions or none in our tests, it missed measured formation enthalpies by 0.05 eV per atom and volumes by 1.5% on average. Its competing phases and elements may have used any of our builds. Put on one zero, their energies agreed within 0.13 meV per atom in nine of ten, but about one magnetic run in fifty ended in another state."}, "notes": ["The hull is built from a list of measured and predicted phases of these elements, in the same method. Most of those were relaxed by a learned potential and then loosely by DFT, which in a few left the potential's cell as it was.", "In our tests the cohesive energies of 22 transition metals missed by 0.4 eV per atom on average, and a compound carries its elements' errors in proportion.", "The states at the Fermi level are averaged over about 0.1 eV.", "The formation energy is relative to hcp Y (ferromagnetic in r²SCAN, unlike the real metal; the moments lower that metal by about 40 meV per Y atom), ω-Zr (lower in r²SCAN than its usual form) and hcp Zn.", "Our list of phases has no other structure of this formula, so none was compared."], "values": {"formation_energy_eV_per_atom": -0.21, "energy_above_hull_meV_per_atom": 47, "cohesive_energy_eV_per_atom": 3.97, "band_gap_eV": 0.0, "states_at_fermi_level_per_eV_per_atom": 0.81, "unenhanced_sommerfeld_coefficient_mJ_per_K2_per_mol_of_atoms": 1.9, "density_g_per_cm3": 5.99, "volume_Å3_per_atom": 22.7, "magnetic_order": "none", "dimensions_of_bonding": 3, "is_polar": false, "nearest_neighbours_Å": {"Zr–Zn": 2.97, "Y–Zn": 3.02}, "neighbours": {"Y": "6 Zn (2 at 3.02 and 4 at 3.03 Å), 4 Zr (2 at 3.35 and 2 at 3.51 Å) and 4 Y (2 at 3.40 and 2 at 3.68 Å)", "Zr": "2 Zn at 2.97 Å, 6 Zr (4 at 3.14 and 2 at 3.40 Å) and 4 Y (2 at 3.35 and 2 at 3.51 Å) [anticuboctahedron]", "Zn": "2 Zr at 2.97 Å and 6 Y (2 at 3.02 and 4 at 3.03 Å)"}, "shortest_distances_of_other_pairs_Å": {"Zn–Zn": 3.39}, "lowest_mixture_of_other_formulas": [{"formula": "YZn", "space_group": "Pm-3m", "share_of_atoms": 0.667, "formation_energy_eV_per_atom": -0.385, "structure_is_from": "the Materials Project"}, {"formula": "Zr", "share_of_atoms": 0.333}], "energy_above_that_mixture_meV_per_atom": 47}, "structure": {"cell": {"a": 3.397, "b": 16.008, "c": 5.01}, "sites": [["Y", "4c", 0, 0.0844, 0.25], ["Zr", "4c", 0, 0.7763, 0.25], ["Zn", "4c", 0, 0.4285, 0.25]], "relaxed_in": "r²SCAN", "before_relaxation": {"source": "a calculated one from the Alexandria database", "space_group": "Cmcm", "cell": {"a": 3.386, "b": 16.084, "c": 5.043}, "sites": [["Y", "4c", 0, 0.0862, 0.25], ["Zr", "4c", 0, 0.7754, 0.25], ["Zn", "4c", 0, 0.4294, 0.25]]}}, "notes_on_the_results": {"notes": ["DFT reaches this structure both by itself and after a learned potential has taken the relaxation's first steps. No distortion of lower symmetry was looked for, except any that an order of spins or orbitals brings, so the crystal may be unstable against one.", "No lower state came from starting with parallel or opposed spins. The first, coarse run had moments, which died in the relaxation."]}, "run_times": {"relaxation_and_ground_state": ["The learned potential PET-MAD, first guess at the structure, which DFT may not use (6 atoms): 11 s on 4 vCPUs (AMD EPYC).", "r²SCAN single point, 14 runs: from 7 s (6 atoms, 240 k-points, light settings) to 25 s (12 atoms, 120 k-points, spin-polarised, light settings) on 4 vCPUs (AMD EPYC), summing to 3.7 min.", "r²SCAN single point, 4 runs (12 atoms, spin-polarised, light settings): from 11 s to 18 s (both of those: 144 k-points) on 16 vCPUs (AMD EPYC), summing to 54 s.", "r²SCAN relaxation, 3 runs (6 atoms): from 13 s (750 k-points, 5 steps) to 25 s (288 k-points, spin-polarised, 9 steps) on 16 vCPUs (AMD EPYC), summing to 61 s.", "r²SCAN relaxation (6 atoms, 120 k-points, 4 steps): 10 s on 4 vCPUs (AMD EPYC).", "r²SCAN single point with band energies (6 atoms, 360 k-points, bands at 281 k-points): 9 s on 16 vCPUs (Intel Xeon).", "Together these used 49 vCPU-minutes."]}}